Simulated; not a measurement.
{"material": "amorphous SiO₂/largely crystalline HfO₂ with an oxide layer of Th, at 3.6×10¹⁴ cations/cm²", "family": "thinner and thicker dipole layers between amorphous silica and largely crystalline hafnia", "design": {"dopant": "Th", "codopant": null, "share": 50, "cations": 4}, "added_cations_1e14_per_cm2": {"Th": 3.63}, "method": "Learned potentials made this structure. NEP89 quenched the two films, and PET-MAD relaxed them, and then, with every mass set to 25 u, melted the middle of the stack at 5000 K, held it at 3200 K for 4.5 ps, cooled it to 1400 K in 9 ps and then to 100 K, and relaxed it. r²SCAN at 500 eV (PAW, Γ point, dipole correction) then relaxed it for up to 12 steps, towards 0.12 eV/Å. Atoms tagged 0 stayed where the potentials put them, and those tagged 2 moved as one body. The undoped stacks' and crystalline oxides' values were calculated beforehand in the DFT code, with the same PAW files. A threshold shift is the vacuum step of a blank, which is the same stack with a layer of HfO₂, less this stack's. The blank's layer has as many cations as this one. What HSE06 adds to the blank is taken from a blank with eight. No cell was tested for whether bonds still join the silica to the hafnia.", "check_against_measurements": "At this dose the method failed its check. With La, Al and Y, mean shifts from the blank were 0.165 V off, where predicting no shift gives 0.166, though the three came out in the measured order. From the stack with no layer, which wasn't the check's zero, they were 0.05 V off. The measured values were interpolated or scaled from other doses, and the other elements and quantities are unchecked at this one. No measured shift was compared for Th.", "limits": "There is no silicon channel, gate metal or fixed charge, and the layer was put at the interface by hand. The potentials have no explicit long-range electrostatics. PET-MAD's energies favour large dipoles more than r²SCAN's do, so it probably exaggerates differences between layers. The slab's free faces can set its gap. The melt's height is fixed by an assumed volume for each oxide, which the added thickness mostly repeats.", "note": "This is one small glass. Its step scatters from glass to glass by 0.6 to 1.2 V, depending on the layer, so only the mean of many is a prediction. A state's shares are as the DFT code divides it among the atoms, and another division would give other shares.", "zero_of_the_shifts": "The blank only adds HfO₂ to HfO₂, which should shift nothing, yet its vacuum step lies 0.21 ± 0.05 V from that of the stack with no layer, for an unknown cause. So the zero of these shifts is unsure by about that much, and those from the blank were mostly more negative than the measured ones.", "threshold_shift_of_all_cells_V": {"mean": -0.391, "standard_error": 0.071, "cells": 128, "mean_from_the_stack_with_no_layer": -0.178}, "r2SCAN": {"vacuum_step_hafnia_less_silica_eV": -3.033, "slab_gap_eV": 1.073, "highest_filled_state_shares": {"O": 0.93, "Si": 0.07, "Hf": 0.0, "Th": 0.0}, "lowest_empty_state_shares": {"O": 0.39, "Si": 0.0, "Hf": 0.6, "Th": 0.0}, "threshold_shift_V": 1.462, "largest_force_left_eV_per_angstrom": 0.112, "dopants": {"Th": {"effective_coordination_number": 5.13, "oxygen_bond_angstrom": 2.318, "share_of_its_oxygens_on_Si": 0.45, "share_of_its_oxygens_on_Hf": 0.6}}, "Si_O_Si_bridges": 44, "oxygens_on_one_Si": 8, "O_O_bonds": 0}, "structure_from_the_learned_potentials": {"cell_angstrom": [10.5, 10.5, 28.0], "elements": "O O O O O Si Si O O O O O O O Si O O Si O O O Si Si Si Si O O Si O O O Si O Si O O O O O O O Si O O O Si O Si O O Si Si O O Si O Si O O Si Si O O O Si O Si O O Si O Si Hf Hf Hf Hf Hf O O O O Hf O O Hf O Hf Hf Hf O O O O Hf O Hf O O O O O O O O O O O O O O O Hf Hf O Hf O Hf O O O Hf O Hf O O O O Hf O Hf O Hf Hf Hf O O O O O O O O O Hf Th O Th O O O O O Th O Th O", "tags": "111011110011111000011110100010110000011011011000010000010010110001100001212121212122212122111222111222212211211212212212111122111111212212212211111111111111", "positions_angstrom": [[0.253, 7.451, 12.566], [2.075, 7.518, 10.412], [2.305, 4.669, 10.011], [6.349, 4.383, 5.789], [7.143, 8.88, 9.447], [1.726, 7.252, 11.97], [2.279, 4.36, 11.571], [5.225, 7.345, 12.017], [3.03, 7.819, 6.142], [0.044, 4.913, 8.52], [10.314, 0.289, 10.017], [8.916, 4.273, 12.468], [8.588, 9.745, 11.699], [9.895, 3.372, 14.673], [2.353, 10.024, 12.217], [4.617, 9.996, 6.31], [5.6, 1.878, 5.796], [1.66, 4.864, 8.576], [2.139, 3.711, 7.544], [2.59, 8.461, 12.794], [7.702, 7.192, 11.432], [8.824, 4.447, 14.101], [2.452, 8.816, 9.464], [7.954, 4.515, 6.054], [6.235, 6.484, 11.064], [3.749, 8.804, 8.491], [10.024, 2.492, 7.475], [2.183, 3.877, 5.923], [5.552, 2.68, 10.291], [4.959, 3.397, 7.869], [0.706, 10.355, 12.512], [9.792, 3.266, 11.548], [3.728, 3.622, 5.493], [8.817, 10.15, 6.19], [9.662, 0.844, 5.458], [1.021, 2.878, 5.328], [1.15, 9.013, 8.488], [8.916, 6.007, 14.618], [6.196, 6.561, 9.419], [2.187, 6.271, 7.981], [0.889, 3.528, 11.843], [5.265, 3.491, 11.631], [5.723, 0.973, 8.268], [9.603, 8.304, 9.849], [2.596, 9.96, 10.635], [6.803, 7.678, 8.341], [1.872, 5.429, 5.514], [10.202, 9.527, 8.972], [5.679, 7.827, 7.172], [3.228, 0.484, 13.131], [5.149, 3.364, 6.241], [10.038, 2.383, 5.847], [9.385, 9.998, 7.691], [8.171, 4.303, 7.669], [5.798, 0.552, 6.686], [3.291, 1.725, 9.25], [9.48, 3.697, 8.417], [8.848, 3.365, 5.308], [9.559, 1.729, 12.158], [4.233, 8.568, 6.976], [8.208, 8.518, 10.65], [9.311, 3.257, 10.0], [7.244, 10.468, 6.306], [8.555, 5.945, 5.537], [9.135, 7.288, 6.256], [3.643, 3.624, 11.997], [4.768, 2.151, 8.937], [8.223, 7.359, 7.615], [0.26, 7.228, 6.434], [1.817, 6.752, 6.47], [8.934, 8.699, 5.455], [9.876, 0.239, 11.56], [1.044, 1.273, 22.256], [4.898, 4.867, 18.44], [3.638, 3.023, 21.171], [10.047, 8.174, 18.453], [8.887, 6.523, 21.148], [4.043, 2.919, 18.906], [2.522, 4.772, 20.876], [8.966, 6.584, 19.105], [7.767, 4.774, 20.864], [2.549, 2.824, 17.292], [5.009, 3.027, 22.645], [7.451, 10.018, 22.681], [6.303, 1.272, 22.268], [6.3, 9.758, 17.702], [3.639, 6.525, 21.169], [7.677, 2.831, 16.693], [8.885, 10.023, 21.147], [2.196, 3.021, 22.692], [0.822, 3.392, 18.039], [1.618, 1.003, 18.021], [3.79, 6.616, 18.99], [6.304, 4.773, 22.265], [10.253, 3.023, 22.623], [1.048, 4.771, 22.258], [3.935, 9.93, 19.01], [6.888, 7.846, 15.302], [7.405, 4.053, 14.832], [5.048, 1.279, 20.686], [5.049, 8.273, 20.684], [7.452, 6.523, 22.679], [2.194, 6.524, 22.685], [4.029, 1.123, 16.867], [7.768, 8.272, 20.86], [10.296, 1.276, 20.666], [6.865, 1.964, 18.267], [9.048, 2.99, 19.085], [10.296, 8.277, 20.668], [8.523, 4.726, 17.075], [2.28, 5.784, 12.383], [6.305, 8.271, 22.263], [6.979, 5.85, 15.952], [7.452, 3.024, 22.681], [1.048, 8.274, 22.256], [5.984, 4.101, 16.983], [3.637, 10.026, 21.168], [5.008, 10.026, 22.64], [9.156, 8.372, 16.704], [2.193, 10.024, 22.689], [2.581, 9.975, 17.118], [6.133, 6.533, 17.855], [5.221, 1.076, 18.542], [2.214, 2.368, 15.404], [10.254, 6.524, 22.622], [5.008, 6.525, 22.644], [1.516, 8.557, 18.03], [5.185, 8.237, 18.467], [5.206, 5.919, 15.023], [2.41, 6.729, 17.182], [3.231, 4.807, 17.224], [9.876, 4.813, 18.502], [8.885, 3.024, 21.148], [10.205, 1.41, 18.546], [2.52, 1.276, 20.873], [10.296, 4.772, 20.67], [1.373, 10.004, 15.536], [2.523, 8.277, 20.875], [5.046, 4.778, 20.685], [9.397, 10.069, 18.975], [10.252, 10.029, 22.622], [7.767, 1.273, 20.87], [5.559, 9.896, 14.57], [7.328, 9.779, 15.759], [10.294, 7.961, 14.702], [0.611, 6.251, 17.81], [4.724, 7.76, 14.115], [9.398, 1.556, 16.706], [1.805, 7.119, 15.368], [9.038, 10.056, 14.657], [3.905, 8.301, 16.834], [5.76, 2.624, 12.909], [4.759, 1.539, 14.445], [6.007, 4.944, 11.531], [0.217, 1.338, 14.737], [6.81, 1.341, 15.591]]}, "structure_after_r2SCAN": {"cell_angstrom": [10.5, 10.5, 28.0], "elements": "O O O O O Si Si O O O O O O O Si O O Si O O O Si Si Si Si O O Si O O O Si O Si O O O O O O O Si O O O Si O Si O O Si Si O O Si O Si O O Si Si O O O Si O Si O O Si O Si Hf Hf Hf Hf Hf O O O O Hf O O Hf O Hf Hf Hf O O O O Hf O Hf O O O O O O O O O O O O O O O Hf Hf O Hf O Hf O O O Hf O Hf O O O O Hf O Hf O Hf Hf Hf O O O O O O O O O Hf Th O Th O O O O O Th O Th O", "tags": "111011110011111000011110100010110000011011011000010000010010110001100001212121212122212122111222111222212211211212212212111122111111212212212211111111111111", "positions_angstrom": [[0.237, 7.314, 12.396], [2.129, 7.452, 10.35], [2.325, 4.656, 9.998], [6.349, 4.383, 5.789], [7.115, 8.886, 9.433], [1.742, 7.147, 11.878], [2.373, 4.272, 11.532], [5.169, 7.383, 11.878], [3.03, 7.819, 6.142], [0.044, 4.913, 8.52], [10.29, 0.306, 9.995], [9.034, 4.308, 12.356], [8.509, 9.776, 11.657], [9.931, 3.402, 14.602], [2.273, 9.958, 12.151], [4.617, 9.996, 6.31], [5.6, 1.878, 5.796], [1.66, 4.864, 8.576], [2.139, 3.711, 7.544], [2.516, 8.407, 12.73], [7.684, 7.213, 11.43], [8.887, 4.47, 13.97], [2.45, 8.781, 9.431], [7.954, 4.515, 6.054], [6.234, 6.493, 11.026], [3.749, 8.804, 8.491], [10.024, 2.492, 7.475], [2.183, 3.877, 5.923], [5.749, 2.772, 10.2], [4.959, 3.397, 7.869], [0.628, 10.253, 12.459], [9.885, 3.239, 11.496], [3.728, 3.622, 5.493], [8.817, 10.15, 6.19], [9.662, 0.844, 5.458], [1.021, 2.878, 5.328], [1.15, 9.013, 8.488], [8.933, 6.03, 14.483], [6.228, 6.531, 9.391], [2.187, 6.271, 7.981], [0.99, 3.415, 11.829], [5.388, 3.494, 11.558], [5.723, 0.973, 8.268], [9.594, 8.316, 9.862], [2.542, 9.927, 10.591], [6.803, 7.678, 8.341], [1.872, 5.429, 5.514], [10.202, 9.527, 8.972], [5.679, 7.827, 7.172], [3.109, 0.446, 13.067], [5.149, 3.364, 6.241], [10.038, 2.383, 5.847], [9.385, 9.998, 7.691], [8.171, 4.303, 7.669], [5.798, 0.552, 6.686], [3.376, 1.819, 9.489], [9.48, 3.697, 8.417], [8.848, 3.365, 5.308], [9.588, 1.72, 12.152], [4.233, 8.568, 6.976], [8.178, 8.525, 10.624], [9.365, 3.203, 9.979], [7.244, 10.468, 6.306], [8.555, 5.945, 5.537], [9.135, 7.288, 6.256], [3.76, 3.586, 11.992], [4.789, 2.169, 8.972], [8.223, 7.359, 7.615], [0.26, 7.228, 6.434], [1.817, 6.752, 6.47], [8.934, 8.699, 5.455], [9.816, 0.226, 11.515], [1.092, 1.201, 21.996], [4.922, 4.802, 18.179], [3.686, 2.952, 20.911], [10.086, 8.105, 18.204], [8.935, 6.451, 20.888], [4.054, 2.862, 18.675], [2.57, 4.7, 20.616], [9.001, 6.521, 18.86], [7.815, 4.702, 20.603], [2.573, 2.778, 17.063], [5.057, 2.956, 22.385], [7.499, 9.946, 22.421], [6.351, 1.2, 22.007], [6.322, 9.739, 17.497], [3.687, 6.453, 20.908], [7.682, 2.809, 16.456], [8.933, 9.951, 20.887], [2.244, 2.949, 22.432], [0.823, 3.317, 17.752], [1.628, 0.944, 17.777], [3.827, 6.566, 18.741], [6.352, 4.701, 22.005], [10.301, 2.951, 22.363], [1.096, 4.699, 21.998], [3.953, 9.861, 18.766], [6.864, 7.849, 15.135], [7.441, 4.053, 14.623], [5.096, 1.208, 20.426], [5.097, 8.202, 20.424], [7.5, 6.452, 22.419], [2.242, 6.452, 22.425], [4.037, 1.074, 16.639], [7.816, 8.201, 20.6], [10.344, 1.205, 20.406], [6.852, 2.004, 18.067], [9.088, 2.926, 18.838], [10.344, 8.205, 20.408], [8.515, 4.694, 16.877], [2.327, 5.709, 12.342], [6.353, 8.199, 22.003], [6.981, 5.848, 15.72], [7.5, 2.952, 22.421], [1.096, 8.202, 21.996], [5.977, 4.055, 16.72], [3.685, 9.954, 20.908], [5.056, 9.954, 22.38], [9.189, 8.346, 16.484], [2.241, 9.952, 22.429], [2.606, 9.917, 16.88], [6.164, 6.477, 17.641], [5.264, 1.01, 18.283], [2.257, 2.361, 15.178], [10.302, 6.452, 22.362], [5.056, 6.453, 22.384], [1.551, 8.497, 17.791], [5.215, 8.18, 18.21], [5.218, 5.898, 14.816], [2.431, 6.668, 16.937], [3.251, 4.748, 16.989], [9.902, 4.753, 18.24], [8.933, 2.952, 20.888], [10.219, 1.339, 18.288], [2.568, 1.204, 20.613], [10.344, 4.7, 20.41], [1.371, 9.955, 15.336], [2.571, 8.205, 20.615], [5.094, 4.706, 20.425], [9.42, 9.999, 18.748], [10.3, 9.957, 22.362], [7.815, 1.201, 20.61], [5.551, 9.89, 14.375], [7.339, 9.782, 15.521], [10.326, 7.982, 14.484], [0.642, 6.196, 17.581], [4.678, 7.775, 13.98], [9.362, 1.454, 16.482], [1.854, 7.068, 15.146], [9.053, 10.034, 14.444], [3.939, 8.254, 16.582], [5.911, 2.576, 12.791], [4.743, 1.532, 14.21], [6.063, 4.98, 11.571], [0.254, 1.342, 14.56], [6.793, 1.324, 15.398]]}, "run_times": ["melt and quench of 2 cells with the learned potential PET-MAD, 64 runs (156 atoms): 2,173 to 4,870 s each on 4 vCPUs (AMD EPYC, Intel Xeon).", "r²SCAN relaxation, 128 runs (156 atoms): 116 to 802 s each on 16 vCPUs (AMD EPYC, Intel Xeon).", "HSE06 single point, 4 runs (156 atoms): 356 to 681 s each on 16 vCPUs (AMD EPYC, Intel Xeon)."]}